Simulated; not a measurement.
{"formula": "FeSi", "space_group": "P2_13", "property": "the optical frequencies, with the atoms that move in each", "method": {"name": "lattice dynamics at Γ, starting from the crystal as relaxed in rev-vdW-DF2", "program": "VASP 6.6.1", "run_in": "rev-vdW-DF2", "as_run": ["VASP calculated the vibrations at Γ from displacements in rev-vdW-DF2, for the relaxed crystal."], "in_general": "The harmonic frequencies at the zone centre of the primitive cell are calculated in the ground state's own method and magnetic order, for a metal or an insulator. They leave out the longitudinal shift, anharmonicity and the rest of the zone, so they can't show that a crystal is stable. Against 15 or more crystals' measurements, r²SCAN's and HSE06's highest frequency was typically 2 or 3% off, more if soft. Our DFT code gives the force constants, or VASP the forces on displaced atoms, from which our own scripts take them. The scripts impose the crystal's symmetry and the acoustic sum rule, and find the modes."}, "notes": ["VASP calculated the vibrations at Γ from displacements in rev-vdW-DF2, for the relaxed crystal."], "structure": {"cell": {"a": 4.435}, "sites": [["Fe", "4a", 0.1142, 0.1142, 0.1142], ["Si", "4a", 0.4095, 0.4095, 0.4095]], "relaxed_in": "rev-vdW-DF2", "starting_structure": "a calculated one from the Materials Project"}, "values": {"lowest_optical_vibration_at_Γ_in_cm⁻¹": 210, "highest_vibration_at_Γ_without_the_longitudinal_shift_in_cm⁻¹": 468}, "notes_on_the_results": {"notes": ["Optical vibrations at Γ in cm⁻¹, each with the element that has the largest share of its kinetic energy: 210 (×2, 57% Fe), 231 (×3, 66% Fe), 238 (98% Fe), 302 (×3, 67% Fe), 342 (×3, 51% Si), 344 (×2, 57% Si), 365 (×3, 66% Si), 404 (98% Si), 468 (×3, 82% Si). In a polar crystal these are the transverse frequencies.", "Each element's frequency in cm⁻¹, if one of its atoms moved in every primitive cell, all in step, with the other atoms held, as a root mean square over sites and directions: Fe 278 and Si 349. The root mean square of all the frequencies at Γ, with the three acoustic ones as zero, is 315 cm⁻¹."]}, "run_times": {"this_calculation": ["VASP, rev-vdW-DF2 forces in one displaced cell for Γ phonons, 4 runs (8 atoms, 432 k-points): 2.5 to 4.0 min each on 16 vCPUs, summing to 13 min."]}}